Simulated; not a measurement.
{"material": "Pm-3m LaZn(110) on P-6m2 MoP(10-11)", "family": "joints between two conductors", "design": {"substrate": "MoP", "film": "LaZn", "fit": 1}, "method": "One abrupt interface between two stoichiometric slabs in vacuum, at 0 K, with the film strained to the substrate. Indices are on the axes of each space group's standard setting. Each crystal was relaxed beforehand in r²SCAN+rVV10 in VASP. The learned potential PET-MAD ranked its faces and endings, and with D3 chose the arrangement, and but for magnetic metals and some other magnets set the film's thinning and inner displacements and each slab's far face, which DFT holds as they are. r²SCAN+rVV10 in our DFT code (PAW, 480 eV, dipole correction) relaxed up to 6 Å on each side of the interface, and the same atoms of each slab alone, for up to three pairs of endings. The values are those of the pair with the highest work of separation less the cost of its two cuts, which is the potential's less what the bare slabs gain in DFT.", "check_against_measurements": {"summary": "The works were compared with published values for 30 pairs. The 6 pairs of solid elements, whose values rest on estimated surface energies, were 0.27 J/m² off (root mean square), but the 24 of a metal on a carbide, nitride or boride, mostly measured as liquid drops and then raised by 28% (the median by which the solid metals' calculated surface energies exceed their liquids' measured surface tensions), were 1.3 J/m² too high on average, and their differences hardly beat predicting none (1.15 against 1.26 J/m²). The work functions of 41 faces, nearly all of elements, were 0.31 eV off, and 0.11 eV too low on average. Works between other compounds, and the distance, are unchecked. About a fifth of the library was added after this comparison: most of its magnets, ordered alloys and semimetals, every crystal of over 24 atoms, and those with Pr, Nd or a noble gas.", "properties": {"work of separation": {"bar": "missed, with an error in a change of 1.18 J/m², against a bar of 0.45 and 1.44 for predicting no change", "least_change_taken_as_resolved": "1.45 J/m²"}, "contact potential": {"bar": "missed, with an error in a change of 0.41 eV, against a bar of 0.30 and 0.82 for predicting no change", "least_change_taken_as_resolved": "0.45 eV"}}}, "warnings": ["Nothing tests how far the two crystals would react in time, or whether this interface could be grown. Other faces, endings or oxygen contents can give very different values."], "substrate": {"formula": "MoP", "space_group": "P-6m2", "lattice_lengths_A": [3.229, 3.229, 3.18], "face": "(10-11)", "cells_in_the_ending": 1, "outer_planes_before_relaxing": "Mo, P at 0.4 Å, Mo at 2.1 Å, P at 2.5 Å", "on_the_relaxed_bare_face": "each element's outermost atom lies at a depth of 0.0 Å for P and 0.0 Å for Mo", "bare_work_function_eV": 4.42}, "film": {"formula": "LaZn", "space_group": "Pm-3m", "lattice_lengths_A": [3.736, 3.736, 3.736], "face": "(110)", "cells_in_the_ending": 1, "outer_planes_before_relaxing": "LaZn, LaZn at 2.6 Å", "on_the_relaxed_bare_face": "each element's outermost atom lies at a depth of 0.0 Å for La and 0.2 Å for Zn", "note": "The lattice lengths are the unstrained crystal's, and the bare levels the strained film's.", "bare_work_function_eV": 3.19}, "fit": "5 cells of LaZn(110) on 7 of MoP(10-11), with [1-1-1] along [1-10-1], in 95.7 Å² and 134 atoms; the film is strained by −0.5% and −2.6% in the plane and +1.8% along its normal", "values": {"work_of_separation_J_per_m2": 3.01, "shortest_distance_across_A": 2.52, "contact_potential_eV": -1.22}, "standard_errors": {}, "definitions": {"work_of_separation_J_per_m2": "The energy to part the interface into two relaxed slabs, with the film still strained.", "shortest_distance_across_A": "The shortest distance between an atom of the substrate and one of the film.", "contact_potential_eV": "The film's work function less the substrate's, on the bare faces that join."}, "search": ["the learned potential PET-MAD, with D3's dispersion, relaxed 32 placings, and has a work of separation of 3.01 J/m² for this one", "MoP ends, before relaxing and in one cell of its face, in Mo, P at 0.4 Å, Mo at 2.1 Å, P at 2.5 Å", "LaZn ends, before relaxing and in one cell of its face, in LaZn, LaZn at 2.6 Å"], "other_endings": [], "bonding": "shortest distance across 2.52 Å (Zn–P, the film's atom first); contacts within 1.17 times their covalent radii and 0.7 Å of both atoms' shortest: Zn–P 4.2 per nm² at 2.52–2.60 Å, Zn–Mo 10.4 per nm² at 2.65–3.21 Å, La–P 7.3 per nm² at 2.83–3.30 Å, La–Mo 9.4 per nm² at 2.89–3.36 Å", "structure": {"cell_A": [[4.844, 4.235, 0.0], [-8.073, 12.704, 0.0], [0.0, 0.0, 38.4]], "symbols": "P Mo P Mo P Mo P Mo P Mo P Mo P Mo P Mo P Mo P Mo P Mo P Mo P Mo P Mo P Mo P Mo P Mo P Mo P Mo P Mo P Mo P Mo P Mo P Mo P Mo P Mo P Mo P Mo P Mo P Mo P Mo P Mo P Mo P Mo P Mo P Mo P Mo P Mo P Mo P Mo P Mo P Mo La Zn La Zn La Zn La Zn La Zn La Zn La Zn La Zn La Zn La Zn La Zn La Zn La Zn La Zn La Zn La Zn La Zn La Zn La Zn La Zn La Zn La Zn La Zn La Zn La Zn", "substrate_atoms": 84, "positions_from_the_learned_potential_A": [[-1.62, 13.88, 7.31], [-6.46, 12.09, 7.82], [-3.23, 15.67, 9.45], [-1.62, 13.84, 9.81], [-3.23, 13.24, 11.54], [-3.23, 15.66, 11.9], [-6.46, 10.82, 13.64], [-3.23, 13.25, 13.96], [-3.23, 16.85, 15.69], [-6.46, 10.82, 16.05], [-3.28, 14.35, 17.91], [-4.91, 12.56, 17.99], [-0.0, 9.64, 7.31], [-4.85, 7.85, 7.82], [-1.62, 11.44, 9.45], [-0.0, 9.61, 9.81], [-1.62, 9.01, 11.54], [-1.62, 11.43, 11.9], [0.01, 10.82, 13.67], [-1.61, 9.01, 13.99], [-1.61, 12.62, 15.68], [0.02, 10.84, 16.1], [-1.61, 10.2, 18.05], [-3.19, 8.36, 18.04], [-3.23, 9.64, 7.31], [-3.23, 12.09, 7.82], [-4.85, 11.44, 9.45], [-3.23, 9.61, 9.81], [-4.85, 9.01, 11.54], [-4.84, 11.43, 11.9], [-3.22, 10.82, 13.65], [-4.84, 9.01, 13.97], [-4.85, 12.62, 15.68], [-3.22, 10.83, 16.06], [-4.83, 10.11, 17.94], [-1.64, 12.6, 17.98], [1.61, 5.41, 7.31], [1.61, 7.85, 7.82], [-0.0, 7.21, 9.45], [1.61, 5.37, 9.81], [-0.0, 4.77, 11.54], [-0.0, 7.19, 11.9], [1.61, 6.59, 13.65], [0.0, 4.78, 13.99], [0.0, 8.42, 15.76], [1.61, 6.59, 16.09], [0.04, 5.91, 17.93], [-1.58, 4.08, 18.11], [-1.62, 5.41, 7.31], [-1.62, 7.85, 7.82], [-3.23, 7.21, 9.45], [-1.62, 5.37, 9.81], [1.61, 9.01, 11.54], [-3.23, 7.19, 11.9], [-1.61, 6.59, 13.67], [1.62, 9.01, 14.0], [-3.22, 8.4, 15.72], [-1.6, 6.59, 16.1], [-3.18, 5.9, 18.11], [-0.01, 8.36, 18.12], [-4.85, 13.88, 7.31], [3.23, 3.62, 7.82], [1.61, 2.97, 9.45], [-4.85, 13.84, 9.81], [-6.46, 13.24, 11.54], [1.61, 2.96, 11.9], [-4.85, 15.06, 13.64], [-6.46, 13.25, 13.96], [1.61, 4.16, 15.73], [-4.85, 15.05, 16.05], [1.6, 1.69, 17.91], [-3.2, 16.78, 18.02], [-0.0, 1.17, 7.31], [-0.0, 3.62, 7.82], [-1.62, 2.97, 9.45], [-0.0, 1.14, 9.81], [3.23, 4.77, 11.54], [-1.62, 2.96, 11.9], [-0.01, 2.36, 13.64], [3.22, 4.78, 13.98], [-1.61, 4.18, 15.76], [0.0, 2.34, 16.07], [3.26, 5.9, 17.89], [1.65, 4.07, 18.09], [-0.93, 6.4, 31.09], [-2.06, 9.36, 30.9], [-0.28, 8.96, 28.32], [-2.7, 6.84, 28.55], [-0.93, 6.41, 25.74], [-2.06, 9.38, 25.74], [-0.18, 8.97, 23.04], [-2.69, 6.81, 23.19], [-1.08, 6.26, 20.59], [-1.87, 9.0, 20.29], [-4.48, 7.25, 31.09], [-5.61, 10.21, 30.9], [-3.83, 9.8, 28.32], [-1.41, 11.93, 28.55], [-4.48, 7.26, 25.74], [-5.61, 10.22, 25.74], [-3.69, 9.76, 23.06], [-1.4, 11.92, 23.2], [0.05, 11.51, 20.39], [-6.5, 10.61, 19.75], [-3.19, 12.33, 31.09], [-4.32, 15.29, 30.9], [-2.54, 14.88, 28.32], [-4.96, 12.77, 28.55], [-3.19, 12.34, 25.74], [-4.32, 15.31, 25.74], [-2.63, 14.7, 22.85], [-5.02, 12.61, 23.22], [-3.5, 11.57, 20.36], [-4.33, 15.53, 20.09], [-6.74, 13.18, 31.09], [0.2, 3.43, 30.9], [1.98, 3.03, 28.32], [-0.44, 0.92, 28.55], [-6.74, 13.19, 25.74], [0.2, 3.45, 25.74], [1.93, 3.02, 23.03], [-0.44, 0.73, 23.26], [-6.68, 13.57, 20.75], [0.16, 3.6, 20.23], [2.62, 5.55, 31.09], [1.49, 8.52, 30.9], [-1.57, 3.87, 28.32], [0.85, 6.0, 28.55], [2.62, 5.57, 25.74], [1.49, 8.53, 25.74], [-1.51, 3.76, 23.06], [0.79, 5.99, 23.21], [2.64, 5.74, 20.66], [1.41, 8.5, 20.33]], "relaxed_positions_A": [[-1.62, 13.88, 7.31], [-6.46, 12.09, 7.82], [-3.23, 15.67, 9.45], [-1.62, 13.84, 9.81], [-3.23, 13.24, 11.54], [-3.23, 15.66, 11.9], [-6.46, 10.85, 13.64], [-3.23, 13.27, 13.97], [-3.24, 16.88, 15.68], [-6.46, 10.87, 16.07], [-3.27, 14.41, 17.94], [-4.92, 12.62, 18.04], [-0.0, 9.64, 7.31], [-4.85, 7.85, 7.82], [-1.62, 11.44, 9.45], [-0.0, 9.61, 9.81], [-1.62, 9.01, 11.54], [-1.62, 11.43, 11.9], [0.0, 10.85, 13.67], [-1.61, 9.04, 14.0], [-1.6, 12.67, 15.69], [0.02, 10.88, 16.12], [-1.6, 10.25, 18.07], [-3.19, 8.42, 18.07], [-3.23, 9.64, 7.31], [-3.23, 12.09, 7.82], [-4.85, 11.44, 9.45], [-3.23, 9.61, 9.81], [-4.85, 9.01, 11.54], [-4.84, 11.43, 11.9], [-3.22, 10.85, 13.66], [-4.83, 9.03, 13.98], [-4.85, 12.67, 15.69], [-3.22, 10.88, 16.1], [-4.82, 10.2, 17.98], [-1.61, 12.66, 18.02], [1.61, 5.41, 7.31], [1.61, 7.85, 7.82], [-0.0, 7.21, 9.45], [1.61, 5.37, 9.81], [-0.0, 4.77, 11.54], [-0.0, 7.19, 11.9], [1.61, 6.62, 13.66], [-0.0, 4.8, 13.99], [0.0, 8.46, 15.76], [1.61, 6.62, 16.1], [0.04, 5.97, 17.95], [-1.59, 4.15, 18.13], [-1.62, 5.41, 7.31], [-1.62, 7.85, 7.82], [-3.23, 7.21, 9.45], [-1.62, 5.37, 9.81], [1.61, 9.01, 11.54], [-3.23, 7.19, 11.9], [-1.61, 6.62, 13.67], [1.62, 9.03, 14.0], [-3.22, 8.45, 15.72], [-1.61, 6.63, 16.12], [-3.19, 5.97, 18.11], [-0.0, 8.42, 18.15], [-4.85, 13.88, 7.31], [3.23, 3.62, 7.82], [1.61, 2.97, 9.45], [-4.85, 13.84, 9.81], [-6.46, 13.24, 11.54], [1.61, 2.96, 11.9], [-4.85, 15.08, 13.64], [-6.46, 13.27, 13.97], [1.61, 4.19, 15.72], [-4.86, 15.08, 16.07], [1.56, 1.74, 17.95], [-3.25, 16.84, 18.03], [-0.0, 1.17, 7.31], [-0.0, 3.62, 7.82], [-1.62, 2.97, 9.45], [-0.0, 1.14, 9.81], [3.23, 4.77, 11.54], [-1.62, 2.96, 11.9], [-0.01, 2.38, 13.64], [3.22, 4.8, 13.98], [-1.61, 4.2, 15.75], [-0.01, 2.38, 16.08], [3.25, 5.97, 17.91], [1.64, 4.14, 18.1], [-0.99, 6.42, 31.22], [-2.12, 9.39, 31.03], [-0.34, 8.98, 28.45], [-2.76, 6.87, 28.67], [-0.99, 6.44, 25.87], [-2.12, 9.4, 25.87], [-0.33, 8.95, 23.1], [-2.81, 6.85, 23.26], [-1.03, 6.34, 20.58], [-2.01, 9.08, 20.35], [-4.55, 7.27, 31.22], [-5.67, 10.23, 31.03], [-3.9, 9.83, 28.45], [-1.47, 11.95, 28.67], [-4.54, 7.28, 25.87], [-5.67, 10.25, 25.87], [-3.87, 9.8, 23.14], [-1.48, 11.93, 23.32], [0.11, 11.45, 20.43], [-6.45, 10.49, 19.88], [-3.25, 12.35, 31.22], [-4.38, 15.31, 31.03], [-2.6, 14.91, 28.45], [-5.02, 12.8, 28.67], [-3.25, 12.36, 25.87], [-4.38, 15.33, 25.87], [-2.66, 14.86, 23.0], [-5.03, 12.75, 23.36], [-3.47, 11.81, 20.41], [-4.37, 15.42, 20.06], [-6.81, 13.2, 31.22], [0.14, 3.46, 31.03], [1.92, 3.05, 28.45], [-0.5, 0.94, 28.67], [-6.8, 13.21, 25.87], [0.14, 3.47, 25.87], [1.96, 3.07, 23.09], [-0.5, 0.9, 23.38], [-6.7, 13.46, 20.73], [0.16, 3.57, 20.25], [2.56, 5.58, 31.22], [1.43, 8.54, 31.03], [-1.64, 3.9, 28.45], [0.79, 6.02, 28.67], [2.56, 5.59, 25.87], [1.43, 8.55, 25.87], [-1.57, 3.91, 23.13], [0.81, 6.02, 23.3], [2.64, 5.73, 20.66], [1.44, 8.52, 20.39]], "largest_force_eV_per_A": 0.077}, "run_times": ["structure search with the learned potential PET-MAD and D3 (134 atoms): 200 s on 16 vCPUs (AMD EPYC).", "r²SCAN+rVV10 relaxation of a slab in our DFT code, 2 runs (84 to 134 atoms): 176 to 776 s each on 16 vCPUs (AMD EPYC).", "r²SCAN+rVV10 single point of a slab in our DFT code, 2 runs (84 to 134 atoms): 78 to 334 s each on 16 vCPUs (AMD EPYC).", "r²SCAN+rVV10 relaxation of a slab in our DFT code (50 atoms): 193 s on 16 vCPUs (Intel Xeon).", "r²SCAN+rVV10 single point of a slab in our DFT code (50 atoms): 222 s on 16 vCPUs (AMD EPYC)."]}